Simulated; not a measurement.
{"formula": "ScTc2O8Cl", "space_group": "P-3m1", "property": "orbital make-up of the electronic states", "method": {"name": "r²SCAN, with Löwdin's projections of the states", "program": "our DFT code", "known_error": "In our tests on 61 crystals, our DFT code and VASP agreed within 0.05 eV on a centre and 1 point on a share nine times in ten, but another choice of orbitals often changes a share by 10 to 60% of itself, and typically moves a centre by 0.1 eV, or by 0.3 for an early metal's d and 0.7 for a metal's p."}, "notes": ["Our DFT code projects the states on free atoms' orbitals, made orthogonal by Löwdin's method, and our own script averages over energy, so counts and shares are approximate.", "A shell's centre is the mean energy of the middle 80% of its filled states, over all its element's atoms, and its marks are the means around their 10% and 90% points. Its count includes its share of the bonds, so a formally empty shell has one too.", "What a shell has below the lowest energy that is counted, as in the 2s bands of N, O and F, is left out, so its count can be short.", "Energies are from the valence-band top, and states are counted down to −12 eV. A shell may have gaps between its marks, so its centre is a mean and needn't be a level. Weight in a distant band can pull a mark far out, and the centre too.", "The shares of the highest filled and the lowest empty state are means over any states that are degenerate with them. Those within 0.3 eV can differ, since a flatter band nearby can outweigh that state.", "The rest of the states lies in shells that aren't named, such as most elements' outer s, or in no orbital, as between the atoms. Most metals' empty p shells aren't projected on, so their neighbours' counts and shares take in part of that weight.", "The d shell of Sc is wide enough to take in part of the neighbours' states, so its weight in the filled states can be too high.", "The remaining notes are on the crystal's structure and ground state.", "The gap in r²SCAN is typically 20 to 30% too narrow, by our tests."], "structure": {"cell": {"a": 6.462, "c": 5.312}, "sites": [["Sc", "1a", 0, 0, 0], ["Tc", "2d", "1/3", "2/3", 0.2421], ["O", "2d", "1/3", "2/3", 0.5598], ["O", "6i", 0.1884, 0.8116, 0.1361], ["Cl", "1b", 0, 0, 0.5]], "relaxed_in": "r²SCAN", "starting_structure": "a calculated one from the Alexandria database"}, "values": {"filled_shells": {"Sc 3d": {"electrons_per_atom": 1.1, "centre_eV": -3.53, "lower_mark_eV": -5.9, "upper_mark_eV": -1.2}, "Tc 4d": {"electrons_per_atom": 4.2, "centre_eV": -5.31, "lower_mark_eV": -6.0, "upper_mark_eV": -4.4}, "O 2p": {"electrons_per_atom": 4.6, "centre_eV": -3.01, "lower_mark_eV": -5.7, "upper_mark_eV": -1.1}, "Cl 3p": {"electrons_per_atom": 5.5, "centre_eV": -0.75, "lower_mark_eV": -2.9, "upper_mark_eV": 0.0}}, "shares_within_0.3_eV_of_the_valence_band_top_percent": {"Cl 3p": 74, "O 2p": 22, "Tc 4d": 2, "Sc 3d": 1, "the rest": 1}, "shares_within_0.3_eV_of_the_conduction_band_bottom_percent": {"Tc 4d": 42, "O 2p": 30, "Sc 3d": 23, "Cl 3p": 3, "the rest": 2}, "shares_of_the_highest_filled_state_percent": {"Cl 3p": 76, "O 2p": 21, "Sc 3d": 1, "the rest": 2}, "shares_of_the_lowest_empty_state_percent": {"Tc 4d": 42, "Sc 3d": 29, "O 2p": 27, "the rest": 2}}, "ground_state": {"method": "r²SCAN", "program": "our DFT code", "energy_above_hull_meV_per_atom": 9, "magnetic_order": "none"}, "run_times": {"this_property": ["Our DFT code, r²SCAN single point with density of states (12 atoms, 5×5×5 k-mesh, 1,100-point k-mesh for the density of states): 14 s on 16 vCPUs (Intel Xeon)."]}}